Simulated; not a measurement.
{"formula": "DyOsB2", "space_group": "Pnma", "property": "electric field gradients and quadrupole couplings", "method": {"name": "r²SCAN", "program": "our DFT code", "known_error": "These runs use's own PAW data, which differ from the ground state's."}, "notes": ["The gradients are for atoms at rest. Vzz is the tensor's principal value of largest size. A coupling is the size of eQVzz/h, for the isotope's tabulated quadrupole moment Q (Stone, IAEA, INDC(NDS)-0833, 2021).", "Spin–orbit coupling is left out, which can move the gradients at and beside Os. In our tests it moved some heavy elements' by next to nothing, and Bi's in Bi₂Se₃ by over half.", "We haven't compared a gradient at Os with measurement, so the known error doesn't cover it.", "In our tests on five metals of lanthanides with 4f in the core, each relaxed in both codes, our DFT code's and VASP's gradients at atoms other than the lanthanide and Pt differed by up to a quarter, and small ones and their asymmetries by more.", "Any hyperfine field from the 4f moments of Dy is left out.", "The remaining notes are on the crystal's structure and ground state.", "Dy is calculated as trivalent, with its 4f electrons held in the core, so their moment and levels are left out. Its PAW file is pslibrary's, regenerated with an added f projector that was set by agreement with VASP.", "The ground state's values with spin–orbit coupling are our DFT code's without it, plus the changes that VASP finds in r²SCAN, since our DFT code can't add it with our PAW files that hold 4f electrons in the core."], "caution": "Some of these results are doubtful; see the notes after them.", "structure": {"cell": {"a": 5.871, "b": 5.299, "c": 6.364}, "sites": [["Dy", "4c", 0.0092, 0.25, 0.1647], ["Os", "4c", 0.1771, 0.25, 0.6806], ["B", "8d", 0.137, 0.5822, 0.4598]], "relaxed_in": "r²SCAN", "starting_structure": "a calculated one from the Materials Project"}, "values": {"sites": {"Dy": {"Vzz_1e21_V_per_m2": null}, "Os": {"Vzz_1e21_V_per_m2": 16.5, "asymmetry": 0.74, "Vzz_axis": "at 52° to its shortest bond (to B)", "isotope": "189Os", "quadrupole_coupling_size_MHz": 343, "highest_NQR_line_MHz": 186}, "B": {"Vzz_1e21_V_per_m2": 0.33, "asymmetry": 0.96, "isotope": "11B", "quadrupole_coupling_size_MHz": 0.323, "highest_NQR_line_MHz": 0.185}}}, "ground_state": {"method": "r²SCAN", "program": "our DFT code", "energy_above_hull_meV_per_atom": 0, "magnetic_order_without_4f_moments": "none"}, "notes_on_the_results": {"notes": ["In 10²¹ V/m², Vzz comes out as +6.99 (asymmetry 0.10) at Dy. That isn't given as a value, since the 4f electrons are frozen as a round shell, which leaves out their own gradient.", "By Löwdin's projections in our DFT code, Os's d orbitals hold 6.80 electrons, and dxy + dx²−y² − (dxz + dyz)/2 − dz² is −0.22, with z along the axis of Vzz. These counts move charge from anions to cations, so they compare only between sites with like neighbours, and to about 0.03 electron. A positive imbalance makes Vzz more positive, but uneven p orbitals, which aren't counted, often outweigh it.", "At B, a coarser mesh of k-points may change the gradient by up to a quarter, or by 0.04 × 10²¹ V/m² where it is small.", "Where the asymmetry is near 1, Vzz's sign and axis say little."]}, "run_times": {"this_property": ["Our DFT code, r²SCAN single point with electric field gradients (16 atoms, 1,008 k-points): 2.3 min on 4 vCPUs (Intel Xeon).", "Our DFT code, r²SCAN single point with electric field gradients on a coarser k-mesh as a check (16 atoms, 448 k-points): 41 s on 4 vCPUs (Intel Xeon).", "Our DFT code, r²SCAN single point (16 atoms, 448 k-points): 12 s on 16 vCPUs (AMD EPYC).", "Together these used 15 vCPU-minutes."]}}